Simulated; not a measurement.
{"formula": "CeNI", "space_group": "P4/nmm", "property": "spin–orbit splittings at the band edges", "method": {"name": "r²SCAN with spin–orbit coupling", "program": "dft", "known_error": "In our tests on 11 semiconductors with no atom heavier than tellurium, r²SCAN's split-off energies were typically 5% under the measured ones (in Carrier and Wei, arXiv:cond-mat/0403409), while its gaps are usually too narrow, and its spin splittings have had only one test against measurement (Sakano et al., arXiv:1205.3005)."}, "notes": ["The bands, and so the gap, were made self-consistent with spin–orbit coupling, with no atom moved.", "The crystal has an inversion, which with time reversal keeps every level twofold, so no band's spins are split.", "The remaining notes are on the crystal's structure and ground state.", "The gap in r²SCAN+rVV10 is typically 20 to 30% too narrow, by our tests.", "With spin–orbit coupling a gap in r²SCAN+rVV10 is usually too narrow, so it needn't be nearer the real one than the gap without."], "caution": "Some of these results are doubtful; see the notes after them.", "values": {"r²SCAN_gap_without_the_coupling_eV": 1.37, "r²SCAN_gap_with_the_coupling_eV": 1.07, "valence_top_at": "Γ", "conduction_bottom_at": "Z", "valence_spin_splitting_meV": 0, "valence_spin_splitting_coefficient_α_eV_Å": 0, "conduction_spin_splitting_meV": 0, "conduction_spin_splitting_coefficient_α_eV_Å": 0}, "structure": {"origin_choice": 2, "cell": {"a": 3.997, "c": 9.188}, "sites": [["Ce", "2c", 0.25, 0.25, 0.1205], ["N", "2a", 0.75, 0.25, 0], ["I", "2c", 0.25, 0.25, 0.6694]], "relaxed_in": "r²SCAN+rVV10", "starting_structure": "a calculated one from the Alexandria database"}, "ground_state": {"method": "r²SCAN+rVV10", "program": "dft", "energy_above_hull_meV_per_atom": 0, "magnetic_order": "none"}, "notes_on_the_results": {"notes": ["Without the coupling, the valence edge at Γ has three levels within 325 meV. With it, the second pair of levels there lies 180 meV lower than the first, and the third 775 meV lower. The closest fit to one threefold level has a split-off energy of 622 meV. That doesn't count as a value, since levels so far apart may be unrelated, and fit by chance.", "Without the coupling, the conduction edge isn't a threefold level that lies clear of the other bands, so it gets no split-off energy."]}, "run_times": {"this_property": ["r²SCAN single point, 2 runs (6 atoms): 9 s (64 k-points) and 12 s (256 k-points) on 4 vCPUs (Intel Xeon).", "r²SCAN single point with band energies, 2 runs (6 atoms, 64 k-points): 6 s (bands at 4 k-points) and 18 s (bands at 63 k-points) on 4 vCPUs (Intel Xeon).", "r²SCAN+SOC single point with band energies (6 atoms, 64 k-points, with a search for the band edges over many further k-points): 8 s on 16 vCPUs (Intel Xeon).", "Together these used 5.1 vCPU-minutes."]}}